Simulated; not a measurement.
{"formula": "LaOBr", "space_group": "P4/nmm", "property": "an insulator's band gap by Slater's half-occupation idea, a semilocal stand-in for GW", "method": {"name": "the DFT-1/2 method, starting from the crystal as relaxed in r²SCAN", "program": "VASP 6.6.1; Quantum ESPRESSO 7.5 for the free atoms' tabulated potentials", "run_in": "PBEsol-1/2", "in_general": "Ferreira, Marques and Teles's method (2008) adds to PBEsol the change in an atom's potential on losing half an electron, cut off to give the widest gap. It is self-consistent, without spin–orbit coupling. Against Tran and Blaha's measured gaps (2017), ours average 0.3 eV too wide for 32 semiconductors (at worst 1.0), and too narrow for five wide-gap oxides (0.5), seven wide-gap halides (1.0), and copper(I) oxide and halides (0.9). Quantum ESPRESSO's atomic code gives that change in the potential, and VASP the levels. Our own scripts trim the change, add it to the PAW data, choose the shells and radii, and find the band edges.", "caveats": ["Its base functional and its rule for d shells were kept here partly because the alternatives overshot measured gaps further, and this crystal may have been among those compared."]}, "values": {"band_gap_in_PBEsol-1/2_in_eV": 5.69, "excess_of_the_least_direct_gap_over_the_band_gap_in_PBEsol-1/2_in_eV": 0}, "structure": {"origin_choice": 2, "cell": {"a": 4.142, "c": 7.647}, "sites": [["La", "2c", 0.25, 0.25, 0.1572], ["O", "2a", 0.75, 0.25, 0], ["Br", "2c", 0.25, 0.25, 0.6427]], "relaxed_in": "r²SCAN", "starting_structure": "a measured one from the Crystallography Open Database"}, "notes_on_the_results": {"notes": ["Band gap in PBEsol-1/2, by VASP, on the structure that r²SCAN gave: 5.69 eV, direct, at Γ.", "In plain PBEsol, the valence top's projection on the atoms' orbitals is 59% Br p and 36% O p. Half an electron was taken from each of Br 4p and O 2p.", "The radii were scanned on a coarser k-mesh, where plain PBEsol gives a gap of 3.68 eV. Each shell was scanned with the other kept shells corrected. With Br 4p's potential cut off at 1.76, 2.06 and 2.41 Å, the gap is 5.46, 5.69 and 5.51 eV, against 3.92 without it, so 2.08 Å was taken, at the peak of a curve through those. With O 2p's potential cut off at 1.35, 1.58 and 1.85 Å, the gap is 5.59, 5.69 and 5.60 eV, against 4.18 without it, so 1.59 Å was taken, at the peak of a curve through those.", "With the correction, the projection is 68% Br p and 28% O p at the valence top, and 71% La f and 22% La d at the conduction bottom.", "Band gap in r²SCAN itself, by our DFT code in the ground state: 4.29 eV, direct, at Γ."]}, "run_times": {"this_calculation": ["VASP, PBEsol-1/2 ground state and band-edge search, with the coarser runs that choose the correction (6 atoms, 64 k-points): 1.9 min on 16 vCPUs (Intel Xeon)."]}}